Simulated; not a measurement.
{"formula": "Sr2NF", "space_group": "Fd-3m", "property": "point defect", "of": {"defect": "interstitial Sr"}, "method": {"name": "r²SCAN supercell at one k-point, searched from several starting structures in PBEsol, corrected for its size, and set against HSE06's band edges", "program": "VASP 6.6.1, with our DFT code for the band edges and the permittivity, and pydefect 0.10.1 for the correction", "known_error": "This sort of defect wasn't checked systematically, but donors' levels deeper than 0.1 eV were 0.4 eV from measured ones on average, and anion vacancies' 0.6 eV; formation energies were 0.5 eV off for Schottky and Frenkel pairs, nearly all in halides, and a like calculation of neutral oxygen vacancies was 0.8 eV off."}, "notes": ["Charges from +2 to 0 were calculated, in a supercell of 64 atoms whose images lie 10.6 Å apart. There, at one mean-value k-point, away from Γ, VASP relaxed seven defect structures with PBEsol, and then, with r²SCAN, the best at each charge that the defect held. A relaxation stops, often at its first step in the second functional, once it is predicted to gain under 4 meV more in the first or 8 meV in the second, and that gain is counted. One that runs out of steps may have up to 50 meV left. The size correction (after Kumagai and Oba) uses a static permittivity of 21.", "F₂ and N₂ are taken as no richer than at 1000 K and 1 bar, and all else is at 0 K.", "Only its likeliest places were calculated, so a lower one may have been missed. Only the nearest neighbours are listed, so longer bonds may be left out. HSE06 often makes so wide a gap too narrow, by a few tenths of an eV or, in the widest, by over 2 eV, so levels may lie further from one edge or both than is given, and one just inside the true gap may be missed. The edges' error also passes into the formation energies of charged states, and of those with a shallow or localised carrier.", "The remaining notes are on the crystal's structure and ground state.", "The gap in r²SCAN is typically 20 to 30% too narrow, by our tests."], "caution": "Some of these results are doubtful; see the notes after them.", "structure": {"origin_choice": 2, "cell": {"a": 10.644}, "sites": [["Sr", "32e", 0.2411, 0.2411, 0.2411], ["N", "16c", 0, 0, 0], ["F", "16d", 0.5, 0.5, 0.5]], "relaxed_in": "r²SCAN", "starting_structure": "a calculated one from the Open Quantum Materials Database"}, "values": {"host_band_gap_eV": 2.45, "stable_charges": [2, 1], "further_charges_may_be_stable": true, "transition_levels": [{"charges": "+2/+1", "above_valence_band_eV": null, "below_conduction_band_eV": null}], "formation_energy_with_fermi_level_at_valence_band_top_eV": {"+2": 2.26, "+1": null}, "formation_energy_with_fermi_level_in_mid_gap_eV": 4.71, "growth_for_these_energies": {"favours_the_defect": "most", "chemical_potentials_from_elements_at_0_K_eV": {"Sr": -0.26}, "in_equilibrium_with": ["solid SrF₂ from the Materials Project", "solid Sr₂N from the Materials Project"]}, "opposite_growth": {"chemical_potentials_from_elements_at_0_K_eV": {"Sr": -0.59}, "in_equilibrium_with": ["N₂ gas at 1000 K and 1 bar", "solid SrF₂ from the Materials Project"], "adds_to_formation_energy_eV": 0.34}, "unpaired_electrons": {"+2": 0, "+1": 1}}, "ground_state": {"method": "r²SCAN", "program": "our DFT code", "energy_above_hull_meV_per_atom": 0, "magnetic_order": "none"}, "notes_on_the_results": {"notes": ["Aligned by the mean electrostatic potential, HSE06's valence-band top lies 0.51 eV below r²SCAN's, and its conduction-band bottom 0.18 eV above r²SCAN's, whose gap is 1.76 eV with the supercell's settings. Unless it is said below, a deep level stays put while those edges move, so its depth changes by that edge's shift.", "It isn't known whether the defect can turn negative.", "At a charge of +2, it has 4 N at 2.36 Å and 4 Sr at 2.69 Å. At a charge of +1 the defect has the localised electron. It is shared by two Sr, which close from 3.64 to 3.50 Å and hold 28% and 13% of its orbital. Farther out, one F at 4.20 Å moves most, by 0.68 Å.", "From its element at 0 K, whatever else that would form, it costs 0.26 eV less.", "The following capture's numbers are only for information, and aren't settled, since the energy of one of its two charges isn't. At a charge of +1 the defect can capture a hole from the valence-band top, which frees 1.69 eV. The atoms then move, by 4.7 amu^½ Å in mass-weighted distance, and give 0.78 eV to phonons, so the emission peaks at 0.91 eV. Of that relaxation, 0.20 eV is the correction for the cell's size, mostly for the ions' polarisation beyond it. The motion and its forces are only those within the cell. By the forces that set off that motion, the phonons' mean energy is 23 meV, and so the Huang–Rhys factor is 33. That makes the band 0.32 eV wide at half its height in the cold, and 0.49 eV at 300 K. The two states' parabolas cross 0.27 eV up, which is the classical barrier to capture without light. Any error in HSE06's gap passes into these energies.", "These further numbers aren't settled. By r²SCAN's own states, at +2, +1 and 0, without the trapped one, (+1/0) lies 0.82 eV inside the conduction band.", "At a charge of +1 the electron is loosely trapped. In our tests such ones came out up to 1.1 eV deeper than in HSE06, so that charge's energy and levels aren't settled. Whether a charge more negative than +1 is stable isn't known, since that turns on an energy that this method can't give.", "These numbers aren't settled, and are only for information. With the Fermi level at the valence-band top, the formation energy came out at 3.94 eV at a charge of +1 and 6.38 eV or less at 0. A bound isn't a run's energy, but that of the next charge with a weakly bound carrier added. A localised carrier's energy is from an orbital of the distorted cell without it, and moves with its band edge from r²SCAN to HSE06. Counted from the valence-band top, the runs put the level (+2/+1) at 1.69 eV.", "Another form of this crystal is 2 meV per atom lower, so this one may be unstable to a distortion that this supercell can't hold."]}, "run_times": {"this_property": ["Our DFT code, r²SCAN single point (16 atoms, 3×3×3 k-mesh): 6 s on 4 vCPUs (AMD EPYC).", "Our DFT code, HSE06 single point with band energies (16 atoms, 3×3×3 k-mesh, bands at 2 k-points): 37 s on 16 vCPUs (AMD EPYC).", "Our DFT code, r²SCAN single point with band energies (16 atoms, 4×4×4 k-mesh, bands at 4 k-points): 9 s on 4 vCPUs (AMD EPYC).", "Our DFT code, r²SCAN DFPT Γ-point phonons, permittivity and Born charges with their ground state (16 atoms, 4×4×4 k-mesh, further k-points of its own for the field's response): 23 s on 16 vCPUs (AMD EPYC).", "pydefect, finite-size charge corrections, 10 runs: 2 to 5 s each on 4 vCPUs, summing to 27 s.", "Its runs, timed or not, include those on the perfect crystal, and any on an element, but not those behind its hull of competing phases."]}}